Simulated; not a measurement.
{"material": "amorphous SiO₂/largely crystalline HfO₂ with an oxide layer of 50% Ga and 50% Sr", "family": "dipole layers between amorphous silica and largely crystalline hafnia", "design": {"dopant": "Sr", "codopant": "Ga", "share": 50}, "added_cations_1e14_per_cm2": {"Ga": 3.63, "Sr": 3.63}, "method": "Learned potentials made this structure. NEP89 quenched the two films, and PET-MAD relaxed them, and then, with every mass set to 25 u, melted the middle of the stack at 5000 K, held it at 3200 K for 4.5 ps, cooled it to 1400 K in 9 ps and then to 100 K, and relaxed it. r²SCAN at 500 eV (PAW, Γ point, dipole correction) then relaxed it for up to 12 steps, towards 0.12 eV/Å. Atoms tagged 0 stayed where the potentials put them, and those tagged 2 moved as one body. The undoped stacks' and crystalline oxides' values were calculated beforehand in the DFT code, with the same PAW files. A threshold shift is the vacuum step of a blank, which is the same stack with a layer of HfO₂, less this stack's.", "check_against_measurements": "This method missed its check: for six elements, differences between mean shifts were 0.32 V off, where 0.25 was allowed and predicting no change gives 0.44. That supports a large change's direction, and not its size. The other quantities are unchecked. No measured shift was compared for Ga. Measured with Sr alone, in other stacks: the most negative of five caps of unknown dose (Kirsch et al., Applied Physics Letters, 2008), whose shifts were 0.25 to 0.6 V in size (Sivasubramani et al., VLSI Symposium 2007).", "limits": "There is no silicon channel, gate metal or fixed charge, and the layer was put at the interface by hand. The potentials have no explicit long-range electrostatics. PET-MAD's energies favour large dipoles more than r²SCAN's do, so it probably exaggerates differences between layers. The slab's free faces can set its gap. The melt's height is fixed by an assumed volume for each oxide, which the added thickness mostly repeats.", "note": "This is one small glass. Its step scatters from glass to glass by 0.6 to 1.2 V, depending on the layer, so only the mean of many is a prediction. A state's shares are as the DFT code divides it among the atoms, and another division would give other shares.", "zero_of_the_shifts": "The blank only adds HfO₂ to HfO₂, which should shift nothing, yet its vacuum step lies 0.26 ± 0.05 V from that of the stack with no layer, for an unknown cause. So the zero of these shifts is unsure by about that much, and those from the blank were mostly more negative than the measured ones.", "threshold_shift_of_all_cells_V": {"mean": -0.615, "standard_error": 0.08, "cells": 128, "mean_from_the_stack_with_no_layer": -0.35}, "r2SCAN": {"vacuum_step_hafnia_less_silica_eV": -0.241, "slab_gap_eV": 3.889, "highest_filled_state_shares": {"O": 0.95, "Si": 0.01, "Hf": 0.01, "Sr": 0.02, "Ga": 0.0}, "lowest_empty_state_shares": {"O": 0.57, "Si": 0.09, "Hf": 0.25, "Sr": 0.04, "Ga": 0.05}, "threshold_shift_V": -1.182, "largest_force_left_eV_per_angstrom": 0.088, "dopants": {"Ga": {"effective_coordination_number": 4.36, "oxygen_bond_angstrom": 1.881, "share_of_its_oxygens_on_Si": 0.31, "share_of_its_oxygens_on_Hf": 0.69}, "Sr": {"effective_coordination_number": 4.72, "oxygen_bond_angstrom": 2.499, "share_of_its_oxygens_on_Si": 0.62, "share_of_its_oxygens_on_Hf": 0.44}}, "Si_O_Si_bridges": 42, "oxygens_on_one_Si": 12, "O_O_bonds": 0}, "structure_from_the_learned_potentials": {"cell_angstrom": [10.5, 10.5, 29.0], "elements": "O O Si O O O O O O Si Si O Si Si Si O O O Si O O O Si O O O Si Si O O Si O O O Si O Si O O Si O O O O O Si O Si O Si Si O O Si Si Si O O O O O Si O O O O Si Si O O O O Hf Hf O Hf O O Hf O Hf O O Hf Hf O Hf O Hf O O O O O O Hf O O O O O Hf O Hf O O Hf Hf O O Hf O O O O O O O O O Hf O O O O Hf O O Hf Hf Hf O O Hf O Hf Hf O O O O O Hf O Sr O O O Ga O O Sr O Ga Ga Sr O O O Sr O Ga", "tags": "100001000111110101000100000111101001000111011101100111001001000100101010111212121111222121222211111122111121212122212122121122121111222222221122111111111111111111", "positions_angstrom": [[2.343, 1.498, 10.916], [2.27, 1.735, 8.446], [4.449, 5.534, 6.248], [8.019, 7.15, 5.255], [8.524, 3.012, 6.48], [10.382, 5.338, 10.53], [5.318, 6.712, 5.507], [0.569, 9.319, 8.696], [6.514, 10.289, 7.746], [3.089, 0.86, 9.565], [3.104, 7.512, 11.854], [5.8, 8.788, 9.822], [9.03, 0.475, 14.513], [4.487, 1.159, 14.79], [6.81, 8.898, 8.563], [0.478, 3.227, 17.556], [5.598, 1.404, 5.883], [8.332, 9.029, 9.183], [6.651, 0.181, 6.148], [6.735, 7.722, 7.453], [9.37, 0.597, 7.899], [9.036, 1.924, 15.27], [8.494, 4.187, 7.592], [1.124, 5.967, 8.371], [9.398, 8.479, 6.946], [2.342, 7.92, 7.224], [1.857, 1.486, 6.858], [9.671, 3.878, 10.219], [4.599, 0.71, 10.172], [10.364, 7.45, 14.472], [6.67, 3.814, 11.368], [7.057, 4.287, 8.293], [1.913, 3.621, 12.634], [2.818, 5.676, 6.154], [5.484, 4.293, 8.638], [0.061, 0.004, 14.392], [4.62, 2.615, 6.38], [8.17, 0.663, 5.711], [8.886, 5.684, 7.176], [5.048, 9.789, 10.862], [3.698, 9.015, 11.449], [5.517, 4.211, 10.26], [1.88, 10.378, 6.626], [4.321, 6.564, 12.194], [0.101, 2.759, 10.913], [1.397, 5.621, 9.933], [4.791, 5.529, 7.843], [1.433, 7.193, 14.498], [6.01, 10.211, 12.093], [1.972, 9.331, 7.859], [1.638, 6.504, 6.904], [8.196, 3.902, 10.826], [4.033, 10.131, 14.817], [1.699, 3.018, 11.182], [9.27, 1.555, 6.576], [6.573, 7.714, 5.833], [2.157, 6.848, 10.688], [0.367, 1.914, 6.299], [4.869, 4.063, 5.648], [6.43, 2.309, 11.891], [4.868, 2.918, 7.982], [9.285, 6.987, 6.294], [3.149, 9.836, 8.851], [6.693, 4.901, 12.552], [9.59, 3.572, 8.62], [6.321, 9.27, 5.361], [6.715, 1.009, 12.819], [9.541, 9.507, 8.202], [6.063, 1.213, 14.301], [3.066, 2.214, 6.061], [2.174, 4.186, 10.102], [0.346, 6.641, 5.903], [4.425, 3.933, 19.671], [6.001, 2.2, 17.588], [2.46, 3.46, 19.273], [3.097, 0.688, 22.208], [4.38, 1.897, 18.828], [8.346, 9.779, 21.729], [5.308, 7.122, 19.02], [6.595, 7.374, 23.742], [9.011, 3.229, 16.695], [6.9, 0.699, 20.111], [10.14, 2.876, 20.284], [4.944, 10.304, 19.406], [10.096, 5.935, 22.219], [3.092, 4.561, 23.692], [8.35, 3.27, 23.315], [1.99, 7.97, 15.854], [4.848, 8.522, 23.313], [5.83, 0.158, 17.624], [1.348, 7.051, 21.926], [4.845, 1.806, 21.922], [4.847, 7.053, 21.924], [3.094, 9.811, 23.675], [1.635, 0.703, 17.811], [8.365, 6.346, 19.168], [10.156, 5.981, 20.121], [8.28, 0.723, 13.043], [8.817, 8.271, 18.757], [6.348, 8.736, 19.64], [10.095, 7.373, 23.741], [3.096, 5.934, 22.219], [3.054, 0.33, 20.176], [0.556, 4.296, 19.363], [3.574, 1.969, 13.738], [2.169, 3.334, 15.758], [6.596, 5.938, 22.216], [2.604, 2.358, 17.519], [10.1, 2.121, 23.735], [6.379, 3.308, 19.496], [8.346, 8.525, 23.314], [8.865, 4.42, 18.572], [8.351, 4.53, 21.736], [1.35, 1.805, 21.917], [1.342, 9.777, 21.728], [8.085, 1.864, 17.998], [6.599, 9.817, 23.685], [3.892, 8.637, 18.799], [4.852, 9.778, 21.729], [10.101, 4.563, 23.693], [1.262, 10.207, 19.509], [3.096, 2.118, 23.742], [6.648, 6.011, 20.153], [4.446, 6.846, 17.085], [4.842, 4.527, 21.736], [4.846, 3.27, 23.317], [6.4, 6.576, 14.752], [6.597, 4.564, 23.687], [2.524, 7.364, 17.678], [5.694, 5.331, 16.326], [8.236, 2.597, 19.839], [3.754, 5.916, 19.75], [8.345, 7.054, 21.924], [10.098, 0.686, 22.209], [6.596, 2.124, 23.738], [1.347, 8.521, 23.313], [6.596, 0.688, 22.21], [3.099, 7.371, 23.745], [10.096, 9.815, 23.684], [8.348, 1.805, 21.922], [9.85, 0.236, 19.992], [4.684, 4.164, 17.68], [1.349, 3.27, 23.315], [1.347, 4.526, 21.734], [2.094, 0.003, 13.293], [1.397, 5.718, 17.699], [4.38, 1.928, 16.234], [9.727, 4.806, 15.667], [2.974, 3.714, 14.136], [8.209, 9.863, 15.366], [6.862, 6.462, 17.662], [6.028, 9.016, 15.783], [1.83, 5.628, 14.636], [5.359, 5.802, 13.423], [8.136, 9.639, 19.808], [8.709, 5.887, 13.861], [1.166, 8.527, 18.554], [2.159, 7.864, 13.151], [4.506, 4.688, 14.615], [10.183, 9.036, 16.465], [6.977, 3.734, 16.391], [1.009, 4.748, 16.134]]}, "structure_after_r2SCAN": {"cell_angstrom": [10.5, 10.5, 29.0], "elements": "O O Si O O O O O O Si Si O Si Si Si O O O Si O O O Si O O O Si Si O O Si O O O Si O Si O O Si O O O O O Si O Si O Si Si O O Si Si Si O O O O O Si O O O O Si Si O O O O Hf Hf O Hf O O Hf O Hf O O Hf Hf O Hf O Hf O O O O O O Hf O O O O O Hf O Hf O O Hf Hf O O Hf O O O O O O O O O Hf O O O O Hf O O Hf Hf Hf O O Hf O Hf Hf O O O O O Hf O Sr O O O Ga O O Sr O Ga Ga Sr O O O Sr O Ga", "tags": "100001000111110101000100000111101001000111011101100111001001000100101010111212121111222121222211111122111121212122212122121122121111222222221122111111111111111111", "positions_angstrom": [[2.306, 1.456, 10.891], [2.27, 1.735, 8.446], [4.449, 5.534, 6.248], [8.019, 7.15, 5.255], [8.524, 3.012, 6.48], [10.367, 5.305, 10.525], [5.318, 6.712, 5.507], [0.569, 9.319, 8.696], [6.514, 10.289, 7.746], [3.085, 0.85, 9.562], [3.104, 7.443, 11.838], [5.778, 8.765, 9.791], [8.957, 0.323, 14.409], [4.418, 1.029, 14.693], [6.81, 8.898, 8.563], [0.325, 3.03, 17.447], [5.598, 1.404, 5.883], [8.33, 9.03, 9.18], [6.651, 0.181, 6.148], [6.735, 7.722, 7.453], [9.37, 0.597, 7.899], [8.93, 1.751, 15.189], [8.494, 4.187, 7.592], [1.124, 5.967, 8.371], [9.398, 8.479, 6.946], [2.342, 7.92, 7.224], [1.857, 1.486, 6.858], [9.649, 3.847, 10.223], [4.587, 0.684, 10.171], [10.334, 7.374, 14.371], [6.649, 3.742, 11.35], [7.057, 4.287, 8.293], [1.908, 3.606, 12.568], [2.818, 5.676, 6.154], [5.484, 4.293, 8.638], [-0.006, -0.126, 14.306], [4.62, 2.615, 6.38], [8.17, 0.663, 5.711], [8.886, 5.684, 7.176], [5.003, 9.742, 10.843], [3.653, 8.954, 11.401], [5.499, 4.18, 10.249], [1.88, 10.378, 6.626], [4.357, 6.522, 12.11], [0.074, 2.718, 10.898], [1.379, 5.581, 9.925], [4.791, 5.529, 7.843], [1.392, 7.075, 14.474], [5.961, 10.131, 12.074], [1.972, 9.331, 7.859], [1.638, 6.504, 6.904], [8.17, 3.85, 10.803], [4.003, 9.99, 14.69], [1.673, 2.979, 11.142], [9.27, 1.555, 6.576], [6.573, 7.714, 5.833], [2.14, 6.799, 10.68], [0.367, 1.914, 6.299], [4.869, 4.063, 5.648], [6.395, 2.232, 11.837], [4.868, 2.918, 7.982], [9.285, 6.987, 6.294], [3.149, 9.836, 8.851], [6.66, 4.808, 12.544], [9.59, 3.572, 8.62], [6.321, 9.27, 5.361], [6.67, 0.936, 12.776], [9.541, 9.507, 8.202], [6.004, 1.155, 14.246], [3.066, 2.214, 6.061], [2.144, 4.137, 10.046], [0.346, 6.641, 5.903], [4.262, 3.735, 19.564], [5.857, 2.038, 17.496], [2.298, 3.268, 19.162], [2.913, 0.466, 22.104], [4.201, 1.714, 18.718], [8.163, 9.558, 21.626], [5.163, 6.935, 18.926], [6.411, 7.153, 23.639], [8.859, 3.075, 16.594], [6.732, 0.495, 20.008], [9.971, 2.672, 20.174], [4.775, 10.127, 19.298], [9.912, 5.714, 22.116], [2.909, 4.34, 23.589], [8.166, 3.049, 23.212], [1.903, 7.825, 15.851], [4.664, 8.301, 23.21], [5.677, -0.004, 17.525], [1.164, 6.83, 21.823], [4.661, 1.585, 21.819], [4.663, 6.832, 21.821], [2.91, 9.59, 23.572], [1.465, 0.488, 17.7], [8.209, 6.142, 19.096], [9.995, 5.774, 20.032], [8.234, 0.624, 12.938], [8.672, 8.063, 18.661], [6.2, 8.553, 19.528], [9.911, 7.152, 23.638], [2.913, 5.713, 22.116], [2.88, 0.132, 20.07], [0.392, 4.094, 19.266], [3.501, 1.834, 13.636], [2.033, 3.167, 15.664], [6.412, 5.716, 22.113], [2.427, 2.153, 17.421], [9.916, 1.9, 23.632], [6.218, 3.093, 19.395], [8.163, 8.304, 23.21], [8.71, 4.239, 18.466], [8.168, 4.308, 21.633], [1.167, 1.584, 21.814], [1.158, 9.556, 21.625], [7.935, 1.689, 17.887], [6.415, 9.596, 23.582], [3.758, 8.448, 18.712], [4.668, 9.557, 21.626], [9.917, 4.342, 23.59], [1.088, 10.022, 19.428], [2.913, 1.896, 23.639], [6.469, 5.802, 20.051], [4.295, 6.645, 17.003], [4.658, 4.306, 21.633], [4.662, 3.049, 23.214], [6.294, 6.469, 14.719], [6.413, 4.343, 23.584], [2.384, 7.142, 17.668], [5.575, 5.169, 16.258], [8.074, 2.37, 19.748], [3.571, 5.734, 19.613], [8.161, 6.833, 21.821], [9.915, 0.465, 22.106], [6.413, 1.902, 23.635], [1.163, 8.3, 23.21], [6.413, 0.467, 22.107], [2.915, 7.15, 23.642], [9.912, 9.594, 23.581], [8.164, 1.584, 21.819], [9.656, 0.03, 19.884], [4.562, 3.986, 17.586], [1.165, 3.048, 23.212], [1.163, 4.304, 21.63], [2.022, -0.132, 13.229], [1.212, 5.527, 17.615], [4.23, 1.769, 16.137], [9.583, 4.66, 15.559], [2.906, 3.566, 14.096], [8.126, 9.675, 15.205], [6.725, 6.278, 17.584], [5.935, 8.844, 15.743], [1.743, 5.504, 14.602], [5.293, 5.691, 13.375], [7.964, 9.428, 19.7], [8.616, 5.905, 13.818], [1.029, 8.328, 18.518], [2.192, 7.749, 13.16], [4.421, 4.557, 14.527], [10.115, 8.928, 16.399], [6.834, 3.555, 16.292], [0.862, 4.578, 16.035]]}, "run_times": ["melt and quench of 2 cells with the learned potential PET-MAD, 64 runs (162 atoms): 2,303 to 5,479 s each on 4 vCPUs (AMD EPYC, Intel Xeon).", "r²SCAN relaxation, 128 runs (162 atoms): 106 to 926 s each on 16 vCPUs (AMD EPYC, Intel Xeon).", "HSE06 single point, 4 runs (162 atoms): 407 to 569 s each on 16 vCPUs (AMD EPYC)."]}